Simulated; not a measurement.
{"formula": "LiO2", "space_group": "Pbca", "property": "orbital make-up of the electronic states", "method": {"name": "r²SCAN, with Löwdin's projections of the states", "program": "our DFT code", "known_error": "In our tests on 61 crystals, our DFT code and VASP agreed within 0.05 eV on a centre and 1 point on a share nine times in ten, but another choice of orbitals often changes a share by 10 to 60% of itself, and typically moves a centre by 0.1 eV, or by 0.3 for an early metal's d and 0.7 for a metal's p."}, "notes": ["Our DFT code projects the states on free atoms' orbitals, made orthogonal by Löwdin's method, and our own script averages over energy, so counts and shares are approximate.", "A shell's centre is the mean energy of the middle 80% of its filled states, over all its element's atoms, and its marks are the means around their 10% and 90% points. Its count includes its share of the bonds, so a formally empty shell has one too.", "What a shell has below the lowest energy that is counted, as in the 2s bands of N, O and F, is left out, so its count can be short.", "Energies are from the valence-band top, and states are counted down to −12 eV. A shell may have gaps between its marks, so its centre is a mean and needn't be a level. Weight in a distant band can pull a mark far out, and the centre too.", "The shares of the highest filled and the lowest empty state are means over any states that are degenerate with them. Those within 0.3 eV can differ, since a flatter band nearby can outweigh that state.", "The rest of the states lies in shells that aren't named, such as most elements' outer s, or in no orbital, as between the atoms. Most metals' empty p shells aren't projected on, so their neighbours' counts and shares take in part of that weight.", "The remaining notes are on the crystal's structure and ground state.", "Where the moments lie on non-metals, the gap in r²SCAN can be far narrower than a hybrid functional's.", "r²SCAN can choose the wrong magnetic order, or give one to a crystal that really has none."], "caution": "The crystal's structure or ground state is in some doubt; see the notes after the results.", "structure": {"cell": {"a": 4.797, "b": 4.857, "c": 4.929}, "sites": [["Li", "4a", 0, 0, 0], ["O", "8c", 0.0882, 0.0932, 0.451]], "relaxed_in": "r²SCAN", "starting_structure": "a guess, made by putting other elements into another crystal's structure, and relaxing or resizing it with learned potentials"}, "values": {"filled_shells": {"O 2p": {"electrons_per_atom": 4.3, "centre_eV": -4.84, "lower_mark_eV": -7.7, "upper_mark_eV": -0.8}}, "shares_within_0.3_eV_of_the_valence_band_top_percent": {"O 2p": 99, "the rest": 1}, "shares_within_0.3_eV_of_the_conduction_band_bottom_percent": {"O 2p": 97, "the rest": 3}, "shares_of_the_highest_filled_state_percent": {"O 2p": 99, "the rest": 1}, "shares_of_the_lowest_empty_state_percent": {"O 2p": 96, "the rest": 4}}, "ground_state": {"method": "r²SCAN", "program": "our DFT code", "energy_above_hull_meV_per_atom": 79, "magnetic_order": "antiferromagnetic", "kind_of_order_is_decided_in_this_method": false}, "notes_on_the_results": {"notes": ["The remaining notes are on the crystal's structure and ground state.", "The crystal's relaxation began in space group Pa-3 with 12 atoms in the primitive cell, and didn't keep that symmetry.", "Another structure of this formula, one from the Materials Project in space group Pnnm, lies 39 meV per atom below the crystal.", "The magnetic order is undecided, since the lowest states are too close to rank with confidence."]}, "run_times": {"this_property": ["Our DFT code, r²SCAN single point with density of states (12 atoms, 6×6×6 k-mesh, 1,584-point k-mesh for the density of states, spin-polarised): 27 s on 16 vCPUs (AMD EPYC)."]}}